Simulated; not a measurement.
{"formula": "V5Ir4Pd", "space_group": "P4/mmm", "property": "relaxed structure and formation energy", "method": {"name": "r²SCAN", "program": "dft", "known_error": "On magnetic metals in our tests, it missed measured formation enthalpies by 0.08 eV per atom and volumes by 2% on average. Its competing phases and elements may have used any of our builds. Put on one zero, their energies agreed within 0.13 meV per atom in nine of ten, but about one magnetic run in fifty ended in another state."}, "notes": ["A learned potential took the relaxation's first steps, and DFT finished it. No distortion of lower symmetry was looked for, except any that an order of spins or orbitals brings, so the crystal may be unstable against one.", "The values with spin–orbit coupling rest on a further run, with no atom moved and the spins started along c. All the others leave it out.", "The hull is built from a list of measured and predicted phases of these elements, in the same method. Most of those were relaxed by a learned potential and then loosely by DFT, which in a few left the potential's cell as it was.", "In our tests the cohesive energies of 22 transition metals missed by 0.4 eV per atom on average, and a compound carries its elements' errors in proportion.", "The states at the Fermi level are averaged over about 0.1 eV.", "A label such as V1 counts that element's sites, in the structure's order.", "The formation energy is relative to bcc V, fcc Ir and fcc Pd (ferromagnetic in r²SCAN, unlike the real metal; the moments lower that metal by about 10 meV per Pd atom).", "Our list of phases has no other structure of this formula, so none was compared.", "r²SCAN can give a metal moments that are too large, or that the real one lacks, and can choose the wrong order."], "structure": {"cell": {"a": 2.733, "c": 18.434}, "sites": [["V", "1a", 0, 0, 0], ["V", "2g", 0, 0, 0.1981], ["V", "2g", 0, 0, 0.3947], ["Ir", "2h", 0.5, 0.5, 0.0986], ["Ir", "2h", 0.5, 0.5, 0.2967], ["Pd", "1d", 0.5, 0.5, 0.5]], "relaxed_in": "r²SCAN", "before_relaxation": {"source": "a calculated one from the Alexandria database", "space_group": "P4/mmm", "cell": {"a": 2.744, "c": 18.615}, "sites": [["V", "1a", 0, 0, 0], ["V", "2g", 0, 0, 0.1984], ["V", "2g", 0, 0, 0.3947], ["Ir", "2h", 0.5, 0.5, 0.0984], ["Ir", "2h", 0.5, 0.5, 0.2982], ["Pd", "1d", 0.5, 0.5, 0.5]]}}, "values": {"formation_energy_eV_per_atom": -0.492, "energy_above_hull_meV_per_atom": 66, "cohesive_energy_eV_per_atom": 6.09, "band_gap_eV": 0.0, "states_at_fermi_level_per_eV_per_atom": 0.94, "unenhanced_sommerfeld_coefficient_mJ_per_K2_per_mol_of_atoms": 2.21, "density_g_per_cm3": 13.63, "volume_Å3_per_atom": 13.77, "magnetic_order": "antiferromagnetic", "kind_of_order_is_decided_in_this_method": true, "net_moment_μB_per_formula_unit": 0.0, "formation_energy_with_spin_orbit_eV_per_atom": -0.493, "band_gap_with_spin_orbit_eV": 0.0, "states_at_fermi_level_with_spin_orbit_per_eV_per_atom": 0.98, "dimensions_of_bonding": 3, "is_polar": false, "nearest_neighbours_Å": {"V–Ir": 2.65, "Pd–Pd": 2.73}, "neighbours": {"V1": "8 Ir at 2.65 Å and 4 V at 2.73 Å [cuboctahedron]", "V2": "8 Ir (4 at 2.65 and 4 at 2.67 Å) and 4 V at 2.73 Å [cuboctahedron]", "V3": "4 Ir at 2.65 Å, 4 V at 2.73 Å and 4 Pd at 2.74 Å [cuboctahedron]", "Ir1": "8 V (4 at 2.65 and 4 at 2.67 Å) and 4 Ir at 2.73 Å [cuboctahedron]", "Ir2": "8 V at 2.65 Å and 4 Ir at 2.73 Å [cuboctahedron]", "Pd": "4 Pd at 2.73 Å and 8 V at 2.74 Å [cuboctahedron]"}, "shortest_distances_of_other_pairs_Å": {"Ir–Pd": 3.75}, "lowest_mixture_of_other_formulas": [{"formula": "VIr", "space_group": "Cmmm", "share_of_atoms": 0.75, "formation_energy_eV_per_atom": -0.605, "structure_is_from": "the Materials Project"}, {"formula": "VPd2", "space_group": "Immm", "share_of_atoms": 0.15, "formation_energy_eV_per_atom": -0.314, "structure_is_from": "the Materials Project"}, {"formula": "V3Ir", "space_group": "Pm-3n", "share_of_atoms": 0.1, "formation_energy_eV_per_atom": -0.563, "structure_is_from": "the Materials Project"}], "energy_above_that_mixture_meV_per_atom": 66}, "run_times": {"relaxation_and_ground_state": ["The learned potential PET-OMat, first guess at the structure, which DFT may not use (10 atoms): 9 s on 4 vCPUs (AMD EPYC).", "r²SCAN single point, 11 runs (10 atoms): from 12 s (392 k-points, light settings) to 45 s (392 k-points, spin-polarised, light settings) on 4 vCPUs, summing to 4.9 min.", "r²SCAN single point, 7 runs (20 atoms, spin-polarised): from 16 s (200 k-points, light settings) to 61 s (392 k-points) on 16 vCPUs (AMD EPYC), summing to 3.3 min.", "r²SCAN relaxation, 9 runs: from 10 s (10 atoms, 676 k-points, 4 steps) to 94 s (20 atoms, 392 k-points, spin-polarised, 4 steps) on 16 vCPUs (AMD EPYC), summing to 5.7 min.", "r²SCAN single point with band energies (20 atoms, 392 k-points, bands at 103 k-points, spin-polarised): 63 s on 16 vCPUs (AMD EPYC).", "r²SCAN single point with density of states (20 atoms, 81 k-points, 648-point k-mesh for the density of states, spin-polarised): 35 s on 16 vCPUs (AMD EPYC).", "r²SCAN+SOC single point with density of states (20 atoms, 81 k-points, 648-point k-mesh for the density of states): 87 s on 16 vCPUs (AMD EPYC).", "Together these used 3.6 vCPU-hours."]}}